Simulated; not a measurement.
{"formula": "Ni2Si", "space_group": "P6_3/mmc", "property": "orbital make-up of the electronic states", "method": {"name": "r²SCAN, with Löwdin's projections of the states", "program": "our DFT code", "known_error": "In our tests on 61 crystals, our DFT code and VASP agreed within 0.05 eV on a centre and 1 point on a share nine times in ten, but another choice of orbitals often changes a share by 10 to 60% of itself, and typically moves a centre by 0.1 eV, or by 0.3 for an early metal's d and 0.7 for a metal's p."}, "notes": ["Our DFT code projects the states on free atoms' orbitals, made orthogonal by Löwdin's method, and our own script averages over energy, so counts and shares are approximate.", "A shell's centre is the mean energy of the middle 80% of its filled states, over all its element's atoms, and its marks are the means around their 10% and 90% points. Its count includes its share of the bonds, so a formally empty shell has one too.", "Energies are from the Fermi level, and states are counted down to −12 eV, or −17 for Si 3p. A shell may have gaps between its marks, so its centre is a mean and needn't be a level. Weight in a distant band can pull a mark far out, and the centre too.", "Densities of states are of both spins, and are converged to about 5%, except beside narrow peaks and in dips. Those at the Fermi level are averaged over about 0.1 eV, so beside a steep edge they take in its tail.", "The rest of the states lies in shells that aren't named, such as most elements' outer s, or in no orbital, as between the atoms. Most metals' empty p shells aren't projected on, so their neighbours' counts and shares take in part of that weight.", "The remaining notes are on the crystal's structure and ground state.", "A real form can lie above another if it is made at high pressure or temperature. DFT can also misrank two forms, as r²SCAN puts rutile above anatase, and hcp Co above bcc."], "structure": {"cell": {"a": 3.87, "c": 4.926}, "sites": [["Ni", "2a", 0, 0, 0], ["Ni", "2c", "1/3", "2/3", 0.25], ["Si", "2d", "1/3", "2/3", 0.75]], "relaxed_in": "r²SCAN", "starting_structure": "a calculated one from the Materials Project"}, "values": {"filled_shells": {"Ni 3d": {"electrons_per_atom": 8.9, "centre_eV": -2.43, "lower_mark_eV": -4.7, "upper_mark_eV": -1.0}, "Si 3p": {"electrons_per_atom": 3.1, "centre_eV": -5.04, "lower_mark_eV": -8.1, "upper_mark_eV": -1.8}}, "states_at_the_fermi_level_per_eV_per_atom": 0.56, "mean_states_per_eV_per_atom_in_ranges_from_the_fermi_level": {"−1.5 to 0 eV": 1.12, "−0.3 to 0 eV": 0.62, "0 to 0.3 eV": 0.44, "0 to 1.5 eV": 0.29}, "shares_at_the_fermi_level_percent": {"Ni 3d": 74, "Si 3p": 18, "the rest": 8}, "states_at_the_fermi_level_per_eV_per_atom_of_its_element": {"Ni 3d": 0.62, "Si 3p": 0.31}}, "ground_state": {"method": "r²SCAN", "program": "our DFT code", "energy_above_hull_meV_per_atom": 50, "magnetic_order": "none"}, "notes_on_the_results": {"notes": ["Within 1.5 eV of the Fermi level the density of states, per eV and atom and averaged over about 0.1 eV, is highest (2.95) at the lower end of that range. Within 1.5 eV of the Fermi level it is lowest (0.22) at +1.15 eV.", "The remaining notes are on the crystal's structure and ground state.", "The crystal lies 50 meV per atom above another structure of this formula, a measured one (COD 2310985) in space group Pnma."]}, "run_times": {"this_property": ["Our DFT code, r²SCAN single point with density of states (6 atoms, 847 k-points, 5,200-point k-mesh for the density of states): 17 s on 4 vCPUs (AMD EPYC)."]}}